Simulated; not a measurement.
{"formula": "K2NiCl3F", "space_group": "Immm", "property": "relaxed structure and formation energy", "method": {"name": "r²SCAN+U (U = 2.4 eV on Ni)", "program": "dft", "known_error": "On oxides and halides with a U in our tests, it missed measured formation enthalpies by 0.03 eV per atom and volumes by 1% on average. Its competing phases and elements may have used any of our builds. Put on one zero, their energies agreed within 0.13 meV per atom in nine of ten, but about one magnetic run in fifty ended in another state."}, "notes": ["A learned potential took the relaxation's first steps, and DFT finished it. No distortion of lower symmetry was looked for, except any that an order of spins or orbitals brings, so the crystal may be unstable against one.", "The hull is built from a list of measured and predicted phases of these elements, in the same method. Most of those were relaxed by a learned potential and then loosely by DFT, which in a few left the potential's cell as it was.", "The energies of the metals with a U, and of O₂, F₂ and Cl₂, each have a shift that is fitted to measured formation enthalpies.", "In our tests on fluorides of Cr and Co, the method favoured the metal's higher valence by about 0.2 eV per metal atom, which bears on the energy above the hull.", "A label such as Cl1 counts that element's sites, in the structure's order.", "The formation energy is relative to bcc K, Ni's fitted energy, Cl₂'s fitted energy and F₂'s fitted energy.", "Our list of phases has no other structure of this formula, so none was compared.", "Its gap is called direct or indirect in the zone of the magnetic cell, which is twice as large as the crystal's primitive cell and folds its bands.", "In our tests on five chlorides and bromides, the gap in r²SCAN with a U was up to 1.5 eV too narrow. We have tested no fluoride, whose gap may be several eV too narrow.", "r²SCAN+U can choose the wrong magnetic order, or give one to a crystal that really has none."], "values": {"formation_energy_eV_per_atom": -1.976, "energy_above_hull_meV_per_atom": 25, "band_gap_eV": 3.73, "gap_is_direct": false, "least_direct_gap_eV": 3.83, "density_g_per_cm3": 2.78, "volume_Å3_per_atom": 22.4, "magnetic_order": "antiferromagnetic", "kind_of_order_is_decided_in_this_method": true, "net_moment_μB_per_formula_unit": 0.0, "dimensions_of_bonding": 3, "is_polar": false, "nearest_neighbours_Å": {"Ni–F": 2.04, "Ni–Cl": 2.44, "K–Cl": 3.06}, "neighbours": {"K": "7 Cl (2 at 3.06, 1 at 3.16 and 4 at 3.18 Å) and 2 F at 3.34 Å", "Ni": "2 F at 2.04 Å (180° apart) and 4 Cl (2 at 2.44 and 2 at 2.45 Å) [NiF₂Cl₄ octahedron]", "Cl1": "2 Ni at 2.44 Å (180° apart) and 4 K at 3.06 Å", "Cl2": "1 Ni at 2.45 Å and 5 K (1 at 3.16 and 4 at 3.18 Å)", "F": "2 Ni at 2.04 Å (180° apart) and 4 K at 3.34 Å"}, "shortest_distances_of_other_pairs_Å": {"K–Ni": 3.91}, "lowest_mixture_of_other_formulas": [{"formula": "KNiCl3", "space_group": "P6_3cm", "share_of_atoms": 0.476, "formation_energy_eV_per_atom": -1.529, "structure_is_from": "the Materials Project"}, {"formula": "KCl", "space_group": "Fm-3m", "share_of_atoms": 0.286, "formation_energy_eV_per_atom": -2.226, "structure_is_from": "the Materials Project"}, {"formula": "KNiF3", "space_group": "Pm-3m", "share_of_atoms": 0.238, "formation_energy_eV_per_atom": -2.675, "structure_is_from": "the Materials Project"}], "energy_above_that_mixture_meV_per_atom": 25}, "structure": {"cell": {"a": 4.076, "b": 4.879, "c": 15.768}, "sites": [["K", "4i", 0, 0, 0.3555], ["Ni", "2a", 0, 0, 0], ["Cl", "2d", 0.5, 0, 0.5], ["Cl", "4i", 0, 0, 0.1552], ["F", "2b", 0, 0.5, 0.5]], "relaxed_in": "r²SCAN+U (U = 2.4 eV on Ni)", "before_relaxation": {"source": "a calculated one from the Alexandria database", "space_group": "Immm", "cell": {"a": 4.138, "b": 4.919, "c": 15.923}, "sites": [["K", "4i", 0, 0, 0.3551], ["Ni", "2a", 0, 0, 0], ["Cl", "2d", 0.5, 0, 0.5], ["Cl", "4i", 0, 0, 0.1545], ["F", "2b", 0, 0.5, 0.5]]}}, "notes_on_the_results": {"notes": ["Through its 4 Cl and 2 F, Ni shares corners with 4 Ni (Ni–F/Cl–Ni 180°). That count leaves out K.", "Occupations of the d shells' natural orbitals, out of 1 for each spin, with U = 2.4 eV on Ni: Ni, majority 1.00 × 4, 0.99 and minority 1.00 × 3, 0.15, 0.12."]}, "run_times": {"relaxation_and_ground_state": ["The learned potential PET-OMat, first guess at the structure, which DFT may not use (7 atoms): 9 s on 4 vCPUs (Intel Xeon).", "r²SCAN+U single point, 11 runs: from 7 s (7 atoms, 36 k-points, light settings) to 23 s (7 atoms, 243 k-points, spin-polarised) on 4 vCPUs (Intel Xeon), summing to 2.4 min.", "r²SCAN+U single point (14 atoms, 135 k-points, spin-polarised): 11 s on 16 vCPUs (Intel Xeon).", "r²SCAN+U relaxation (7 atoms, 64 k-points, spin-polarised, 5 steps): 20 s on 4 vCPUs (Intel Xeon).", "r²SCAN+U single point with band energies, 2 runs (14 atoms, 135 k-points, spin-polarised): 10 s (bands at 15 k-points) and 18 s (bands at 66 k-points) on 16 vCPUs.", "Together these used 22 vCPU-minutes."]}}